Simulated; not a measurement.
{"material": "A monolayer of CuGaP₂S₆, of CuInP₂S₆'s type", "series": ["A monolayer of CuGaP₂S₆: the biaxial strain changes", "Monolayers of CuInP₂S₆'s type, with X, Ga and S: the element X changes", "Monolayers of CuInP₂S₆'s type, with Cu, X and S: the element X changes", "Monolayers of CuInP₂S₆'s type, with Cu, Ga and X: the element X changes"], "method": "Plane-wave PAW DFT in VASP, with static nuclei and a dipole correction, for a free-standing layer. It's relaxed in r²SCAN+rVV10 at 600 eV and 6×6 k-points, and everything is relaxed again in each of r²SCAN, PBEsol and LDA. The polar form's lattice is relaxed. HSE06 gives single points on the r²SCAN+rVV10 structures, at 450 eV and 3×3 k-points. Levels are generalised Kohn–Sham ones, on the mesh and the lines of symmetry, or for HSE06 on its mesh and at the main method's edges and valleys. Spin–orbit coupling is left out unless it's named, and starts with spin were tried in r²SCAN+rVV10. The layer's type of structure is assumed, and it may never have been made in that form. The polar form is tested by shaking it and relaxing it again without symmetry, in one cell. A reversal is the same in every cell, on the polar form's lattice. Its path is a climbing-image elastic band without symmetry, by way of the lowest of several forms that lie midway between the polarities. Any other of those that lies under that band's top gets a band too, and the lowest top, to within 1%, is the barrier. It's tested for a lower way beside it, by its curvatures or, if it's a midway form, by a shake. HSE06's barrier is only the highest of its energies at the summits and wells of r²SCAN+rVV10's path, and not its own saddle's. Real layers switch by nuclei and moving walls, so the barrier gives no coercive field or Curie temperature. The FFT grids are set by hand, so that compared runs share them, and VASP warns wherever one is under its accurate size.", "definitions": "The cell is hexagonal, with 10 atoms. The polar shift is the height of the mobile ion (Cu or Ag) over the middle of the chalcogens' two planes. The potential's step is the electrostatic potential in the vacuum above less that below, and so is positive where the dipole points up. An electron's vacuum level is that much higher below than above. The polarisation is the dipole per area, which is ε₀ times the step. The barrier is the top of the path over the polar form, with that form's lattice held.", "known_errors": ["Against measurements, r²SCAN+rVV10's mean absolute error, as a share of their mean, is 0.4% for lattice constants (16 values; 8% in changes between like cases, with 15 of 16 the right way; mark met); 21% for polar displacements in the types of NbOI₂ and CuInP₂S₆ (8 values, mostly too low; 33% in changes between like cases, with 5 of 5 the right way; mark missed); 5% for the metals' pairing in NbOI₂'s type (3 values, mostly too high; 16% in changes between like cases, with 3 of 3 the right way; mark met); and it's right on whether one cell is polar, antipolar or centred for 17 of 17 compounds (mark met). The marks are our own, and were set beforehand. Nearly all those measurements are of bulk crystals, and some at room temperature. They don't include the lattices of SnS, SnSe, GeS or GeSe, on which the methods differ far more.", "Polarisations and barriers weren't checked against measurements. In an early sample of these monolayers, r²SCAN+rVV10's barriers differ from the RPA's by 4.6% (4 cases, mostly above, and 8% at worst). A barrier depends steeply on the lattice. Repeats with other shakes and four times the search found no lower form, and moved the relaxed barriers by up to 0.2 meV a cell in SnS, GeSe and In₂Se₃, and 2.5 meV (0.9%) in CuInP₂S₆.", "In an early sample, Quantum ESPRESSO differs from VASP by 0.1% (2 cases, mostly below, and 0.8% at worst) in the polarisation, and 3.0% (2 cases, and 47% at worst) in the barrier. Each such percentage is the sum of the differences' sizes over the sum of the values'. A later case can differ by more than the sample's worst.", "Band edges and gaps weren't checked against measurements. These methods' gaps, HSE06's included, are usually under a free layer's quasiparticle gap."], "verdict": {"r²SCAN+rVV10": "The polar form is a local minimum.", "r²SCAN": "The polar form is a local minimum.", "PBEsol": "The polar form is a local minimum.", "LDA": "The polar form is a local minimum.", "methods_agree_on_whether_it_has_a_stable_polar_form": "yes", "lower_forms": "Another form, listed below or met on the path of reversal, lies under it by at least 48 meV a cell in r²SCAN+rVV10, 51 meV a cell in r²SCAN, 47 meV a cell in PBEsol and 41 meV a cell in LDA."}, "form_relaxed_from_a_polar_start": {"r²SCAN+rVV10": {"lattice_A": [5.974], "thickness_A": 3.25, "polar_shift_A": 1.323}, "r²SCAN": {"lattice_A": [5.999], "thickness_A": 3.26, "polar_shift_A": 1.36}, "PBEsol": {"lattice_A": [5.94], "thickness_A": 3.25, "polar_shift_A": 1.329}, "LDA": {"lattice_A": [5.881], "thickness_A": 3.22, "polar_shift_A": 1.321}, "r²SCAN+rVV10_bonds_A": ["Ga: 3 S at 2.41, 3 S at 2.62", "Cu: 3 S at 2.20"], "polarisation_pC_per_m": {"r²SCAN+rVV10": 4.18, "r²SCAN": 4.27, "PBEsol": 3.89, "LDA": 3.85, "HSE06": 4.24}, "potential's_step_V": {"r²SCAN+rVV10": 0.472, "r²SCAN": 0.482, "PBEsol": 0.439, "LDA": 0.434, "HSE06": 0.479}, "gap_eV": {"r²SCAN+rVV10": 1.879, "r²SCAN": 1.849, "PBEsol": 1.589, "PBEsol with spin–orbit coupling": 1.578, "LDA": 1.626, "HSE06": 2.655}, "valence_and_conduction_edges_against_the_vacuum_above_eV": {"r²SCAN+rVV10": [-5.956, -4.078], "r²SCAN": [-5.966, -4.118], "PBEsol": [-5.766, -4.177], "PBEsol with spin–orbit coupling": [-5.755, -4.177], "LDA": [-5.931, -4.305], "HSE06": [-6.474, -3.819]}, "their_places": {"r²SCAN+rVV10": ["Γ", "Γ"], "PBEsol with spin–orbit coupling": ["Γ", "Γ"], "HSE06": ["K", "Γ"]}}, "other_forms'_energies_on_that_lattice_meV_per_cell": {"with no polar shift": {"r²SCAN+rVV10": 217.36, "r²SCAN": 275.34, "PBEsol": 188.37, "LDA": 165.51, "HSE06": 210.92}, "with the mobile ion in the middle plane, moved towards the other metal": {"r²SCAN+rVV10": 216.85, "r²SCAN": 254.99, "PBEsol": 179.28, "LDA": 183.23}, "with the mobile ion in the middle plane, moved towards the phosphorus": {"r²SCAN+rVV10": "relaxes to no shift", "r²SCAN": 272.52, "PBEsol": "relaxes to no shift", "LDA": "relaxes to no shift"}, "antipolar, with alternate rows of cells reversed": {"r²SCAN+rVV10": -47.8, "r²SCAN": -51.0, "PBEsol": -46.7, "LDA": -41.1}}, "other_forms'_energies_on_their_own_lattices_meV_per_cell": {"with no polar shift": {"r²SCAN+rVV10": 192.69, "r²SCAN": 250.54, "PBEsol": 163.33, "LDA": 142.01}}, "reversal_with_the_lattice_held": {"barrier_meV_per_cell": {"r²SCAN+rVV10": 217.36, "r²SCAN": 272.52, "PBEsol": 188.37, "LDA": 165.51, "HSE06": 210.92}, "methods_agree_that_the_top_is_above_the_polar_form": "yes", "route": {"r²SCAN+rVV10": "By the form with no polar shift, which is its top to within 0.5 meV. A band started by way of the form with the mobile ion in the middle plane, moved towards the other metal, or of any lower one that a shake of it led to, has its top at 225.1 meV.", "r²SCAN": "By the form with the mobile ion in the middle plane, moved towards the phosphorus, which is its top to within 0.5 meV. A band started by way of the form with the mobile ion in the middle plane, moved towards the other metal, or of any lower one that a shake of it led to, has its top at 276.2 meV.", "PBEsol": "By the form with no polar shift, which is its top to within 0.5 meV. A band started by way of the form with the mobile ion in the middle plane, moved towards the other metal, or of any lower one that a shake of it led to, has its top at 198.1 meV.", "LDA": "By the form with no polar shift, which is its top to within 0.5 meV."}, "r²SCAN+rVV10_path": {"note": "The second half is the first one's image.", "distance_over_all_atoms_A": [0.0, 0.27, 0.54, 0.81, 1.05, 1.35], "energy_meV_per_cell": [0.0, 31.0, 91.2, 152.7, 196.3, 217.4], "polar_shift_A": [1.32, 1.06, 0.8, 0.53, 0.3, 0.0], "potential's_step_V": [0.47, 0.42, 0.34, 0.24, 0.13, 0.0], "bonds_at_the_top_A": ["Cu: 6 S at 2.57", "Ga: 6 S at 2.51"], "largest_force_left_at_the_top_eV_per_A": 0.001}}, "other_forms_in_larger_cells": {"search": "The learned potential PET-MAD relaxed 96 shaken starts in cells of 1×1, 2×1 and 1×2, on the polar form's lattice. r²SCAN+rVV10 then roughly relaxed its lowest other forms, which can lead back to one that is listed above.", "r²SCAN+rVV10": [{"cell": "2×1", "energy_over_the_polar_form_meV_per_cell": 14.0, "space_group_within_0.1_A": "P2_1", "size_of_its_step_V": 0.0, "thickness_A": 4.31}, {"cell": "1×2", "energy_over_the_polar_form_meV_per_cell": -48.0, "space_group_within_0.1_A": "P2_1", "size_of_its_step_V": 0.0, "thickness_A": 3.51}]}, "r²SCAN+rVV10_structure_relaxed_from_a_polar_start": {"cell_A": [[5.1734, -2.9869, 0.0], [5.1734, 2.9869, 0.0], [0.0, 0.0, 18.0]], "fractional_positions": {"Cu": "0.3333 0.3333 0.5736", "Ga": "0.6667 0.6667 0.4869", "P": "0.0000 0.0000 0.5599; 0.0000 0.0000 0.4378", "S": "0.9612 0.3479 0.5904; 0.6762 0.3322 0.4098; 0.6908 0.9612 0.5904; 0.9916 0.6762 0.4098; 0.3479 0.6908 0.5904; 0.3322 0.9916 0.4098"}}, "run_times": ["a search for other forms with the learned potential PET-MAD (20 atoms): 141 s on 16 vCPUs (AMD EPYC).", "PBEsol single point in Quantum ESPRESSO, 2 runs (10 atoms): 168 to 175 s each on 16 vCPUs (Intel Xeon)."]}